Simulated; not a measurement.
{"material": "amorphous SiO₂/largely crystalline HfO₂ with an oxide layer of 50% Be and 50% V", "family": "dipole layers between amorphous silica and largely crystalline hafnia", "design": {"dopant": "V", "codopant": "Be", "share": 50}, "added_cations_1e14_per_cm2": {"Be": 3.63, "V": 3.63}, "method": "Learned potentials made this structure. NEP89 quenched the two films, and PET-MAD relaxed them, and then, with every mass set to 25 u, melted the middle of the stack at 5000 K, held it at 3200 K for 4.5 ps, cooled it to 1400 K in 9 ps and then to 100 K, and relaxed it. r²SCAN at 500 eV (PAW, Γ point, dipole correction) then relaxed it for up to 12 steps, towards 0.12 eV/Å. Atoms tagged 0 stayed where the potentials put them, and those tagged 2 moved as one body. The undoped stacks' and crystalline oxides' values were calculated beforehand in the DFT code, with the same PAW files. A threshold shift is the vacuum step of a blank, which is the same stack with a layer of HfO₂, less this stack's.", "check_against_measurements": "This method missed its check: for six elements, differences between mean shifts were 0.32 V off, where 0.25 was allowed and predicting no change gives 0.44. That supports a large change's direction, and not its size. The other quantities are unchecked. No measured shift was compared for Be. No measured shift was compared for V.", "limits": "There is no silicon channel, gate metal or fixed charge, and the layer was put at the interface by hand. The potentials have no explicit long-range electrostatics. PET-MAD's energies favour large dipoles more than r²SCAN's do, so it probably exaggerates differences between layers. The slab's free faces can set its gap. The melt's height is fixed by an assumed volume for each oxide, which the added thickness mostly repeats.", "note": "This is one small glass. Its step scatters from glass to glass by 0.6 to 1.2 V, depending on the layer, so only the mean of many is a prediction. A state's shares are as the DFT code divides it among the atoms, and another division would give other shares.", "zero_of_the_shifts": "The blank only adds HfO₂ to HfO₂, which should shift nothing, yet its vacuum step lies 0.26 ± 0.05 V from that of the stack with no layer, for an unknown cause. So the zero of these shifts is unsure by about that much, and those from the blank were mostly more negative than the measured ones.", "threshold_shift_of_all_cells_V": {"mean": 0.004, "standard_error": 0.084, "cells": 123, "mean_from_the_stack_with_no_layer": 0.261}, "r2SCAN": {"vacuum_step_hafnia_less_silica_eV": -1.347, "slab_gap_eV": 2.222, "highest_filled_state_shares": {"Si": 0.0, "O": 0.93, "Hf": 0.07, "V": 0.0, "Be": 0.0}, "lowest_empty_state_shares": {"Si": 0.0, "O": 0.27, "Hf": 0.02, "V": 0.7, "Be": 0.0}, "threshold_shift_V": -0.585, "largest_force_left_eV_per_angstrom": 0.118, "dopants": {"Be": {"effective_coordination_number": 3.14, "oxygen_bond_angstrom": 1.588, "share_of_its_oxygens_on_Si": 0.33, "share_of_its_oxygens_on_Hf": 0.5}, "V": {"effective_coordination_number": 3.86, "oxygen_bond_angstrom": 1.729, "share_of_its_oxygens_on_Si": 0.06, "share_of_its_oxygens_on_Hf": 0.75}}, "Si_O_Si_bridges": 45, "oxygens_on_one_Si": 7, "O_O_bonds": 0}, "structure_from_the_learned_potentials": {"cell_angstrom": [10.5, 10.5, 29.0], "elements": "Si O O O O Si Si O O O Si O Si O O Si Si O Si Si O O O O O O O Si O O Si O O O O O O O Si O Si Si O O Si O Si O O O O Si O O O O Si O O O Si O O Si O O Si O O Si Si Si O Hf Hf O O O O O O O O Hf O Hf O O O O O Hf O Hf O Hf O O O O O Hf Hf O O Hf Hf O O O O O Hf Hf O O O O Hf Hf O O O O Hf Hf O O O O Hf Hf O O Hf Hf O Hf Hf O O O Hf O O O V O O O Be O Be Be O O Be O O V V O O O V O", "tags": "0000010110110111001010101011001011000011011001010110110111100001101001002212221211111122212121211221211122121112221111221221121112222221122122111111111111111111111111", "positions_angstrom": [[2.89, 8.423, 5.913], [7.888, 6.806, 6.262], [8.286, 2.009, 7.24], [9.665, 8.575, 5.766], [4.387, 8.602, 5.338], [7.458, 2.155, 13.389], [6.776, 9.222, 8.795], [4.19, 3.6, 9.861], [1.823, 6.738, 12.665], [8.072, 8.752, 7.931], [1.319, 9.318, 11.121], [0.324, 4.567, 12.65], [1.938, 3.24, 6.98], [7.261, 10.471, 9.706], [5.916, 5.053, 12.582], [9.193, 5.44, 10.093], [1.843, 8.073, 8.455], [3.144, 2.26, 6.501], [7.076, 6.111, 12.428], [1.388, 6.0, 6.455], [5.941, 1.986, 10.674], [4.971, 0.527, 5.748], [2.341, 9.25, 12.371], [1.742, 9.541, 5.556], [9.654, 3.911, 10.472], [8.966, 5.626, 8.45], [7.951, 5.823, 11.067], [9.895, 3.239, 12.013], [0.643, 9.047, 7.913], [0.4, 2.81, 6.676], [0.646, 1.451, 10.123], [2.182, 4.626, 6.218], [4.122, 7.589, 11.512], [8.388, 3.281, 12.673], [7.006, 9.18, 5.503], [5.868, 2.868, 6.193], [1.496, 6.551, 7.987], [10.315, 5.756, 6.158], [3.054, 7.824, 12.723], [6.112, 8.104, 9.76], [8.16, 8.385, 6.337], [6.532, 0.539, 11.038], [7.558, 0.84, 12.277], [10.125, 0.452, 6.286], [8.85, 5.644, 6.826], [1.712, 2.54, 10.737], [0.329, 9.528, 6.376], [10.348, 9.469, 11.794], [4.987, 1.571, 8.252], [9.958, 1.624, 11.251], [10.45, 6.324, 10.686], [9.874, 1.693, 7.257], [1.547, 0.139, 10.233], [5.452, 9.93, 11.508], [2.157, 7.042, 5.478], [6.606, 7.667, 12.27], [5.539, 8.304, 11.268], [2.258, 5.051, 10.793], [7.785, 6.273, 13.943], [5.635, 9.435, 7.668], [4.702, 1.822, 6.659], [6.578, 3.609, 8.554], [3.113, 8.473, 7.53], [1.077, 5.709, 11.686], [8.394, 1.257, 14.421], [1.97, 3.516, 8.565], [2.593, 3.701, 10.019], [10.328, 1.296, 8.742], [8.047, 4.34, 6.362], [5.435, 2.724, 9.335], [7.188, 3.207, 7.084], [5.518, 9.542, 6.055], [3.557, 2.027, 21.834], [0.056, 0.556, 23.227], [9.803, 0.463, 13.022], [7.052, 2.026, 21.839], [5.302, 4.514, 23.604], [5.307, 6.955, 23.655], [5.5, 8.914, 20.047], [5.308, 9.763, 23.6], [0.138, 10.234, 14.68], [1.962, 0.039, 19.05], [10.349, 8.027, 18.198], [3.73, 9.362, 19.253], [8.388, 6.235, 16.515], [7.144, 4.657, 19.501], [0.053, 4.554, 21.647], [0.051, 7.278, 21.842], [0.062, 9.805, 21.643], [3.598, 7.767, 18.076], [1.809, 9.76, 23.598], [1.635, 7.082, 18.014], [3.554, 4.555, 21.649], [0.065, 4.55, 19.486], [0.054, 2.029, 21.841], [3.464, 4.049, 19.287], [1.804, 8.319, 19.929], [3.555, 7.275, 21.844], [8.802, 4.514, 23.603], [2.571, 6.66, 16.094], [7.059, 7.274, 21.836], [1.398, 1.795, 18.381], [3.911, 8.456, 16.04], [7.817, 8.665, 16.93], [1.809, 1.702, 23.651], [3.557, 0.556, 23.226], [8.563, 1.748, 18.462], [8.801, 6.958, 23.662], [1.648, 1.366, 16.396], [3.296, 2.324, 18.456], [8.993, 5.817, 19.566], [3.561, 9.8, 21.644], [7.055, 5.808, 23.231], [8.803, 3.144, 22.129], [7.914, 3.799, 17.66], [0.168, 2.349, 13.356], [3.749, 7.86, 14.139], [5.87, 7.639, 15.586], [7.054, 0.558, 23.23], [8.804, 8.394, 22.127], [10.11, 1.054, 19.578], [1.802, 4.51, 23.603], [8.809, 9.767, 23.595], [1.876, 5.574, 19.322], [8.504, 10.31, 15.954], [1.804, 8.391, 22.127], [6.982, 0.529, 19.157], [0.166, 5.502, 17.469], [5.376, 3.703, 19.885], [5.302, 1.707, 23.657], [5.304, 3.146, 22.129], [5.308, 8.392, 22.128], [1.798, 6.953, 23.657], [7.055, 9.804, 21.646], [0.05, 5.806, 23.232], [8.291, 7.434, 18.466], [1.609, 3.186, 20.015], [1.805, 3.144, 22.127], [3.552, 5.806, 23.234], [4.779, 9.996, 17.565], [8.803, 1.707, 23.656], [7.056, 4.552, 21.648], [0.119, 9.617, 19.498], [4.396, 4.737, 14.722], [3.61, 4.636, 17.352], [1.791, 4.091, 15.112], [3.096, 4.972, 15.744], [8.135, 8.836, 14.475], [7.186, 0.98, 16.823], [1.854, 9.045, 16.701], [5.459, 4.13, 13.686], [9.743, 0.318, 17.375], [6.874, 9.792, 20.1], [6.138, 0.305, 17.794], [3.221, 10.226, 14.998], [8.701, 3.25, 20.02], [0.517, 3.684, 14.259], [9.694, 4.074, 15.283], [8.581, 8.829, 19.935], [1.686, 10.376, 15.636], [7.501, 7.451, 15.251], [1.803, 8.161, 10.059], [10.306, 3.128, 17.957], [6.072, 2.709, 13.853], [9.279, 4.687, 16.742], [6.626, 6.387, 18.791]]}, "structure_after_r2SCAN": {"cell_angstrom": [10.5, 10.5, 29.0], "elements": "Si O O O O Si Si O O O Si O Si O O Si Si O Si Si O O O O O O O Si O O Si O O O O O O O Si O Si Si O O Si O Si O O O O Si O O O O Si O O O Si O O Si O O Si O O Si Si Si O Hf Hf O O O O O O O O Hf O Hf O O O O O Hf O Hf O Hf O O O O O Hf Hf O O Hf Hf O O O O O Hf Hf O O O O Hf Hf O O O O Hf Hf O O O O Hf Hf O O Hf Hf O Hf Hf O O O Hf O O O V O O O Be O Be Be O O Be O O V V O O O V O", "tags": "0000010110110111001010101011001011000011011001010110110111100001101001002212221211111122212121211221211122121112221111221221121112222221122122111111111111111111111111", "positions_angstrom": [[2.89, 8.423, 5.913], [7.888, 6.806, 6.262], [8.286, 2.009, 7.24], [9.665, 8.575, 5.766], [4.387, 8.602, 5.338], [7.57, 2.043, 13.401], [6.776, 9.222, 8.795], [4.208, 3.591, 9.847], [1.845, 6.717, 12.64], [8.072, 8.752, 7.931], [1.395, 9.298, 11.099], [0.39, 4.499, 12.618], [1.938, 3.24, 6.98], [7.247, 10.482, 9.687], [5.98, 4.901, 12.507], [9.223, 5.398, 10.074], [1.843, 8.073, 8.455], [3.144, 2.26, 6.501], [7.107, 6.0, 12.391], [1.388, 6.0, 6.455], [5.927, 1.954, 10.687], [4.971, 0.527, 5.748], [2.419, 9.215, 12.35], [1.742, 9.541, 5.556], [9.681, 3.866, 10.453], [8.966, 5.626, 8.45], [7.976, 5.775, 11.025], [9.972, 3.173, 11.978], [0.643, 9.047, 7.913], [0.4, 2.81, 6.676], [0.692, 1.423, 10.094], [2.182, 4.626, 6.218], [4.153, 7.539, 11.443], [8.495, 3.178, 12.698], [7.006, 9.18, 5.503], [5.868, 2.868, 6.193], [1.496, 6.551, 7.987], [10.315, 5.756, 6.158], [3.107, 7.764, 12.672], [6.171, 8.085, 9.767], [8.16, 8.385, 6.337], [6.542, 0.512, 11.043], [7.608, 0.786, 12.247], [10.125, 0.452, 6.286], [8.85, 5.644, 6.826], [1.741, 2.521, 10.725], [0.329, 9.528, 6.376], [10.419, 9.414, 11.74], [4.987, 1.571, 8.252], [9.999, 1.573, 11.209], [10.476, 6.277, 10.676], [9.874, 1.693, 7.257], [1.615, 0.123, 10.206], [5.508, 9.87, 11.542], [2.157, 7.042, 5.478], [6.606, 7.553, 12.286], [5.585, 8.248, 11.269], [2.297, 5.036, 10.781], [7.891, 6.091, 13.868], [5.635, 9.435, 7.668], [4.702, 1.822, 6.659], [6.578, 3.609, 8.554], [3.113, 8.473, 7.53], [1.109, 5.672, 11.671], [8.521, 1.102, 14.39], [1.97, 3.516, 8.565], [2.617, 3.686, 10.008], [10.328, 1.296, 8.742], [8.047, 4.34, 6.362], [5.453, 2.707, 9.341], [7.188, 3.207, 7.084], [5.518, 9.542, 6.055], [3.766, 1.731, 21.751], [0.266, 0.26, 23.144], [9.919, 0.398, 12.981], [7.262, 1.73, 21.756], [5.511, 4.218, 23.521], [5.517, 6.659, 23.572], [5.711, 8.629, 19.957], [5.518, 9.467, 23.517], [0.317, 10.114, 14.58], [2.165, -0.23, 18.961], [10.557, 7.759, 18.118], [3.939, 9.108, 19.183], [8.573, 6.006, 16.411], [7.345, 4.388, 19.417], [0.263, 4.258, 21.564], [0.26, 6.982, 21.759], [0.271, 9.51, 21.56], [3.772, 7.554, 17.965], [2.018, 9.465, 23.515], [1.837, 6.817, 17.948], [3.763, 4.259, 21.566], [0.267, 4.278, 19.416], [0.264, 1.733, 21.758], [3.669, 3.778, 19.216], [2.013, 8.048, 19.845], [3.764, 6.98, 21.762], [9.012, 4.218, 23.52], [2.741, 6.458, 16.001], [7.268, 6.978, 21.753], [1.609, 1.533, 18.315], [4.088, 8.293, 15.956], [8.031, 8.434, 16.861], [2.018, 1.406, 23.568], [3.767, 0.26, 23.142], [8.77, 1.484, 18.386], [9.01, 6.662, 23.579], [1.834, 1.179, 16.327], [3.518, 2.05, 18.4], [9.194, 5.537, 19.473], [3.77, 9.504, 21.561], [7.264, 5.512, 23.148], [9.012, 2.848, 22.046], [8.104, 3.55, 17.57], [0.31, 2.25, 13.285], [3.858, 7.73, 14.061], [6.04, 7.48, 15.503], [7.263, 0.262, 23.147], [9.014, 8.098, 22.044], [10.321, 0.777, 19.49], [2.012, 4.214, 23.52], [9.018, 9.471, 23.512], [2.058, 5.32, 19.269], [8.697, 10.088, 15.88], [2.013, 8.095, 22.044], [7.199, 0.246, 19.098], [0.362, 5.249, 17.374], [5.582, 3.437, 19.798], [5.512, 1.411, 23.574], [5.513, 2.85, 22.046], [5.517, 8.096, 22.045], [2.008, 6.657, 23.574], [7.265, 9.508, 21.563], [0.259, 5.51, 23.15], [8.489, 7.165, 18.377], [1.813, 2.913, 19.933], [2.015, 2.848, 22.044], [3.761, 5.51, 23.151], [4.987, 9.774, 17.51], [9.012, 1.411, 23.573], [7.265, 4.256, 21.565], [0.328, 9.341, 19.425], [4.589, 4.642, 14.704], [3.702, 4.394, 17.292], [1.971, 3.915, 14.971], [3.246, 4.783, 15.676], [8.312, 8.636, 14.397], [7.382, 0.738, 16.764], [2.013, 8.86, 16.568], [5.601, 4.012, 13.666], [9.952, 0.078, 17.277], [7.079, 9.502, 20.024], [6.348, 0.065, 17.746], [3.444, 10.083, 14.953], [8.902, 2.963, 19.94], [0.668, 3.548, 14.184], [9.86, 3.848, 15.212], [8.788, 8.542, 19.855], [1.877, 10.208, 15.529], [7.672, 7.261, 15.187], [1.848, 8.137, 10.049], [10.503, 2.883, 17.883], [6.207, 2.612, 13.912], [9.461, 4.451, 16.679], [6.828, 6.113, 18.701]]}, "run_times": ["melt and quench of 2 cells with the learned potential PET-MAD, 64 runs (166 atoms): 1,975 to 5,824 s each on 4 vCPUs (AMD EPYC, Intel Xeon).", "r²SCAN relaxation, 127 runs (166 atoms): 112 to 1,187 s each on 16 vCPUs (AMD EPYC, Intel Xeon).", "HSE06 single point, 4 runs (166 atoms): 580 to 856 s each on 16 vCPUs (AMD EPYC, Intel Xeon)."]}